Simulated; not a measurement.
{"formula": "PdH", "space_group": "Fm-3m", "property": "relaxed structure and ground state", "method": {"name": "optB86b-vdW", "program": "VASP 6.6.1", "in_general": "The crystal is relaxed with density functional theory in VASP, a plane-wave PAW code, using optB86b-vdW, a nonlocal van der Waals functional, with spin. DFT starts from a learned potential's guess (PET-MAD or PET-OMat) where that lies near the starting structure, and from the starting structure too where the guess goes far. A few collinear magnetic orders are tried wherever a moment survives, and the relaxation keeps the starting symmetry unless such an order lowers it. All this is at 0 K, for perfectly ordered crystals, without zero-point energy, spin–orbit coupling or a Hubbard U. VASP gives the energies, forces and stresses, and our own optimiser moves the atoms and the cell, with the stress corrected for the finite cutoff."}, "structure": {"cell": {"a": 4.105}, "sites": [["Pd", "4a", 0, 0, 0], ["H", "4b", 0.5, 0.5, 0.5]], "relaxed_in": "optB86b-vdW", "starting_structure": "a measured one from the Crystallography Open Database", "before_relaxation": {"space_group": "Fm-3m", "cell": {"a": 4.085}, "sites": [["Pd", "4a", 0, 0, 0], ["H", "4b", 0.5, 0.5, 0.5]]}}, "values": {"volume_Å3_per_atom": 8.65, "density_g_per_cm3": 10.31, "formation_energy_eV_per_atom": -0.056, "band_gap_eV": 0.0, "magnetic_order": "none"}, "measured": ["Measured at an unlisted temperature: a = 4.085 Å (Schirber and Morosin, Physical Review B 12, 117, 1975; COD 1539199). The relaxed volume is 1.5% larger."], "notes_on_the_results": {"notes": ["Relaxed PdH: space group Fm-3m, 2 atoms in the primitive cell, 8.65 Å³ per atom, 10.31 g/cm³", "Neighbours: Pd has 6 H at 2.05 Å and 12 Pd at 2.90 Å [PdH₆ octahedron]. H has 6 Pd at 2.05 Å.", "Formation energy: −0.056 eV per atom, from fcc Pd (space group Fm-3m, ferromagnetic in optB86b-vdW, unlike the real metal) and H₂ molecules.", "Magnetism: no moments. No lower state came from starting with parallel spins.", "Band gap (optB86b-vdW): none, so it is a metal. The density of states at the Fermi level, averaged over about 0.1 eV, is 0.24 per eV per atom."]}, "run_times": {"this_calculation": ["VASP, optB86b-vdW single point, 3 runs (2 atoms, light settings): from 9 s (13×13×13 k-mesh) to 21 s (13×13×13 k-mesh, spin-polarised) on 16 vCPUs (AMD EPYC), summing to 46 s.", "The learned potential PET-OMat, finite-difference Hessian to precondition DFT's relaxation, 2 runs (2 atoms): 9 s each on 4 vCPUs (Intel Xeon).", "VASP, optB86b-vdW relaxation, 2 runs (2 atoms, 3 steps): 32 s (14×14×14 k-mesh) and 38 s (18×18×18 k-mesh) on 16 vCPUs.", "VASP, optB86b-vdW single point with band energies (2 atoms, 14×14×14 k-mesh, bands at 199 k-points): 21 s on 16 vCPUs (Intel Xeon).", "Together these used 38 vCPU-minutes."]}}